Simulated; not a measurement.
{"formula": "Cs2RbKF4", "space_group": "P2/m", "property": "Bader charges", "method": {"name": "r²SCAN, with Bader's analysis of the density", "program": "our DFT code", "known_error": "In our tests on over 100 crystals, our DFT code's and VASP's mean charges of an element differed by 0.01 e in the median, and by about 0.3 e at most, in perchlorates, where our DFT code's match a calculation with all the electrons."}, "notes": ["A Bader charge is not an oxidation state: in a salt it's usually smaller, and in an alloy it also counts how the atoms share the space.", "Our own script averages the atoms' charges, and gives any maximum of the density on a bond between two like atoms of a non-metal or metalloid to those atoms.", "The remaining notes are on the crystal's structure and ground state.", "The gap of a halide in r²SCAN is typically 25 to 35% too narrow, by our tests."], "structure": {"cell": {"a": 7.029, "b": 4.058, "c": 7.059, "beta": 109.35}, "sites": [["Cs", "1a", 0, 0, 0], ["Cs", "1e", 0.5, 0.5, 0], ["Rb", "1f", 0, 0.5, 0.5], ["K", "1g", 0.5, 0, 0.5], ["F", "2m", 0.2495, 0, 0.7275], ["F", "2n", 0.2645, 0.5, 0.2752]], "relaxed_in": "r²SCAN", "starting_structure": "a calculated one from the Alexandria database"}, "values": {"mean_charges_e": {"Cs": 0.89, "Rb": 0.88, "K": 0.88, "F": -0.88}, "mean_basin_volumes_Å3": {"Cs": 34.7, "Rb": 26.2, "K": 21.0, "F": 18.3}}, "ground_state": {"method": "r²SCAN", "program": "our DFT code", "energy_above_hull_meV_per_atom": 17, "magnetic_order": "none"}, "run_times": {"this_property": ["Our DFT code, r²SCAN single point with Bader charges (8 atoms, 224 k-points): 23 s on 4 vCPUs (Intel Xeon)."]}}